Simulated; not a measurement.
{"formula": "CaNi2Zn10", "space_group": "Fmmm", "property": "orbital make-up of the electronic states", "method": {"name": "r²SCAN, with Löwdin's projections of the states", "program": "our DFT code", "known_error": "In our tests on 61 crystals, our DFT code and VASP agreed within 0.05 eV on a centre and 1 point on a share nine times in ten, but another choice of orbitals often changes a share by 10 to 60% of itself, and typically moves a centre by 0.1 eV, or by 0.3 for an early metal's d and 0.7 for a metal's p."}, "notes": ["Our DFT code projects the states on free atoms' orbitals, made orthogonal by Löwdin's method, and our own script averages over energy, so counts and shares are approximate.", "A shell's centre is the mean energy of the middle 80% of its filled states, over all its element's atoms, and its marks are the means around their 10% and 90% points. Its count includes its share of the bonds, so a formally empty shell has one too.", "In our tests against measurement (in arXiv:1505.05245 and arXiv:2007.11150), r²SCAN put the d states of Zn and Cd 1.6 to 3.2 eV too high.", "Energies are from the Fermi level, and states are counted down to −12 eV, or −17 for Zn 3d. A shell may have gaps between its marks, so its centre is a mean and needn't be a level. Weight in a distant band can pull a mark far out, and the centre too.", "Densities of states are of both spins, and are converged to about 5%, except beside narrow peaks and in dips. Those at the Fermi level are averaged over about 0.1 eV, so beside a steep edge they take in its tail.", "The empty d shell of Ca is projected on for the shares, and not for the counts.", "The d shell of Ca is wide enough to take in part of the neighbours' states, so its weight at the Fermi level can be too high."], "caution": "Some of these results are doubtful; see the notes after them.", "structure": {"cell": {"a": 5.008, "b": 12.355, "c": 12.28}, "sites": [["Ca", "4a", 0, 0, 0], ["Ni", "8e", 0.25, 0.25, 0], ["Zn", "8d", 0.25, 0, 0.25], ["Zn", "16m", 0, 0.1147, 0.3927], ["Zn", "16m", 0, 0.1804, 0.1662]], "relaxed_in": "r²SCAN", "starting_structure": "a calculated one from the Alexandria database"}, "values": {"filled_shells": {"Ni 3d": {"electrons_per_atom": 9.1, "centre_eV": -1.82, "lower_mark_eV": -3.2, "upper_mark_eV": -0.8}, "Zn 3d": {"electrons_per_atom": 10.0, "centre_eV": -7.66, "lower_mark_eV": -8.3, "upper_mark_eV": -7.1}}, "states_at_the_fermi_level_per_eV_per_atom": 0.37, "mean_states_per_eV_per_atom_in_ranges_from_the_fermi_level": {"−1.5 to 0 eV": 0.58, "−0.3 to 0 eV": 0.36, "0 to 0.3 eV": 0.38, "0 to 1.5 eV": 0.3}, "shares_at_the_fermi_level_percent": {"Ni 3d": 22, "Ca 3d": 15, "Zn 3d": 2, "the rest": 62}, "states_at_the_fermi_level_per_eV_per_atom_of_its_element": {"Ca 3d": 0.71, "Ni 3d": 0.54, "Zn 3d": 0.009}}, "ground_state": {"method": "r²SCAN", "program": "our DFT code", "energy_above_hull_meV_per_atom": 47, "magnetic_order": "none"}, "notes_on_the_results": {"notes": ["Within 1.5 eV of the Fermi level the density of states, per eV and atom and averaged over about 0.1 eV, is highest (1.22) at the lower end of that range. Within 1.5 eV of the Fermi level it is lowest (0.22) at +1.20 eV.", "The rest of the states lies in shells that aren't named, such as most elements' outer s, or in no orbital, as between the atoms. At the Fermi level it is so large that the named shells are a poor description. Most metals' empty p shells aren't projected on, so their neighbours' counts and shares take in part of that weight."]}, "run_times": {"this_property": ["Our DFT code, r²SCAN single point with density of states, 2 runs (13 atoms, 8×8×8 k-mesh, 15×15×15 k-mesh for the density of states): 52 to 67 s each on 16 vCPUs (AMD EPYC).", "Of these, the runs added for the analysis of the shells (methods run: r²SCAN) used 14 vCPU-minutes.", "Of these, the runs added for the analysis of the Fermi level (methods run: r²SCAN) used 18 vCPU-minutes.", "A calculation may also rest on runs that weren't added for it."]}}